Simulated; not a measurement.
{"formula": "SrClF", "space_group": "P4/nmm", "property": "relaxed structure and formation energy", "method": {"name": "r²SCAN", "program": "our DFT code", "known_error": "On oxides and halides in our tests, it missed measured formation enthalpies by 0.07 eV per atom and volumes by 1% on average. Its competing phases and elements may have used any of our builds. Put on one zero, their energies agreed within 0.13 meV per atom in nine of ten, but about one magnetic run in fifty ended in another state."}, "notes": ["A learned potential took the relaxation's first steps, and DFT finished it. No distortion of lower symmetry was looked for, except any that an order of spins or orbitals brings, so the crystal may be unstable against one.", "The hull is built from a list of measured and predicted phases of these elements, in the same method. Most of those were relaxed by a learned potential and then loosely by DFT, which in a few left the potential's cell as it was.", "The formation energy is relative to fcc Sr (ferromagnetic in r²SCAN, unlike the real metal; the moments lower that metal by about 8 meV per Sr atom), Cl₂ molecules and F₂ molecules.", "Our list of phases has no other structure of this formula, so none was compared.", "The gap of a halide in r²SCAN is typically 25 to 35% too narrow, by our tests."], "values": {"formation_energy_eV_per_atom": -3.609, "energy_above_hull_meV_per_atom": 0, "cohesive_energy_eV_per_atom": 4.93, "band_gap_eV": 6.51, "gap_is_direct": true, "least_direct_gap_eV": 6.51, "density_g_per_cm3": 3.97, "volume_Å3_per_atom": 19.78, "magnetic_order": "none", "dimensions_of_bonding": 3, "is_polar": false, "nearest_neighbours_Å": {"Sr–F": 2.49, "Sr–Cl": 3.11}, "neighbours": {"Sr": "4 F at 2.49 Å and 5 Cl at 3.11 Å", "Cl": "5 Sr at 3.11 Å", "F": "4 Sr at 2.49 Å"}, "lowest_mixture_of_other_formulas": [{"formula": "Sr7Cl2F12", "space_group": "P-6", "share_of_atoms": 0.583, "formation_energy_eV_per_atom": -4.051, "structure_is_by_analogy": true}, {"formula": "SrCl2", "space_group": "Fm-3m", "share_of_atoms": 0.417, "formation_energy_eV_per_atom": -2.853, "structure_is_from": "the Materials Project"}], "energy_above_that_mixture_meV_per_atom": -57}, "measured": ["Measured at an unlisted temperature: a = 4.126 Å and c = 6.958 Å (Sauvage, Acta Crystallographica B, 1974; COD 9013892). The relaxed volume is 0.2% larger. In the measured cell, the relaxed fractional coordinates put every atom within 0.02 Å of its measured place.", "The measured refractive index is 1.63, for light polarised along c, on a powder (Swanson et al., NBS Monograph 25, Section 10, 1972).", "The measured refractive index is 1.644, for light polarised in the basal plane, on a powder (Swanson et al., NBS Monograph 25, Section 10, 1972).", "The measured elastic constants are C₁₁ = 93.8 GPa, C₁₂ = 29.6 GPa, C₃₃ = 76.8 GPa, C₄₄ = 28.7 GPa and C₆₆ = 31.5 GPa (quoted by Kanchana et al., Philosophical Magazine, 2013).", "Measured: volume 19.74 Å³/atom (diffraction)."], "structure": {"origin_choice": 2, "cell": {"a": 4.124, "c": 6.98}, "sites": [["Sr", "2c", 0.25, 0.25, 0.2002], ["Cl", "2c", 0.25, 0.25, 0.6453], ["F", "2a", 0.75, 0.25, 0]], "relaxed_in": "r²SCAN", "before_relaxation": {"source": "a measured one from the Crystallography Open Database", "space_group": "P4/nmm", "origin_choice": 2, "cell": {"a": 4.126, "c": 6.958}, "sites": [["Sr", "2c", 0.25, 0.25, 0.2015], ["Cl", "2c", 0.25, 0.25, 0.6429], ["F", "2a", 0.75, 0.25, 0]]}}, "repeats": [{"of": "relaxation and ground state", "report": ["VASP relaxed SrClF again in r²SCAN, from our DFT code's structure but with its own starting spins, with VASP's own PAW files and energies of the elements. Our DFT code's values are in brackets.", "It has space group P4/nmm, with a = 4.123 Å (4.124 Å), c = 6.979 Å (6.980 Å), and no atom shifted by more than 0.001 Å within the cell.", "Formation energy: −3.612 eV per atom (−3.609).", "Volume: 19.77 Å³ per atom (19.78).", "Gap: 6.52 eV (6.51)."], "run_times": {"this_calculation": ["The learned potential PET-OMat, finite-difference Hessian to precondition DFT's relaxation (6 atoms): 17 s on 4 vCPUs (AMD EPYC)."]}}], "notes_on_the_results": {"notes": ["Through its 5 Cl and 4 F, Sr shares faces with 4 Sr, edges with 8 Sr, and corners with 4 Sr.", "The relaxed crystal is itself among the listed phases, one from the Materials Project, and the Materials Project or the COD lists a sample in its space group.", "No moments survive from a start with parallel spins.", "The band gap is direct, at Γ."]}, "run_times": {"relaxation_and_ground_state": ["Our DFT code, r²SCAN single point, 2 runs (6 atoms): 5 s (72 k-points, spin-polarised) and 7 s (384 k-points) on 4 vCPUs (Intel Xeon).", "Our DFT code, r²SCAN relaxation (6 atoms, 72 k-points, 5 steps): 7 s on 4 vCPUs (Intel Xeon).", "Our DFT code, r²SCAN single point with band energies, 2 runs (6 atoms, 72 k-points): 3 s (bands at 3 k-points) and 5 s (bands at 66 k-points) on 4 vCPUs (Intel Xeon).", "Together these used 1.8 vCPU-minutes."]}}